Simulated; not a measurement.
{"formula": "Rh4IrZn", "space_group": "Pmmm", "property": "optical response and colour of a metal", "method": {"name": "r²SCAN", "program": "dft", "known_error": "In our tests on 21 metals, its reflectance near 633 nm missed the measured one by 4 percentage points in the median, but by 19 to 28 in copper, TiN and AuAl₂, and in an earlier test by 38 in VN."}, "notes": ["The spectrum is that of independent particles, without local fields or spin–orbit coupling. The free electrons' damping isn't calculated, but taken as 0.1 eV. The transitions between bands are smeared by 0.1 eV, and their lifetimes, which would smooth peaks and dips, are left out.", "A reflectance is a flat surface's at normal incidence, and the colour is that of its mirror reflection in daylight. They and ε are means over polarisations. The film is free-standing and has that mean ε, and the sunlight is AM1.5G. The sphere is far smaller than the wavelength, and a value for a range is a mean over photon energy.", "The lowest plasmon is taken as the first energy at which ε₁ rises through zero with an ε₂ under 2, or under 5 if that zero is sharp."], "structure": {"cell": {"a": 2.702, "b": 3.794, "c": 8.044}, "sites": [["Rh", "2q", 0, 0, 0.3368], ["Rh", "2t", 0.5, 0.5, 0.1676], ["Ir", "1a", 0, 0, 0], ["Zn", "1h", 0.5, 0.5, 0.5]], "relaxed_in": "r²SCAN", "starting_structure": "a calculated one from the Alexandria database"}, "values": {"unscreened_plasma_energy_of_free_electrons_eV": 5.59, "least_unscreened_plasma_energy_over_polarisations_eV": 4.84, "polarisation_of_plasmon_and_onset": "along a", "lowest_plasmon_eV": null, "interband_onset_eV": null, "reflectance_percent": {"450 nm": 73, "550 nm": 78, "633 nm": 80, "650 nm": 80}, "permittivity_at_633_nm": {"ε1": -33, "ε2": 33}, "interband_ε2": {"0.5 eV": 191, "0.75 eV": 119, "1 eV": 101, "1.25 eV": 75, "1.5 eV": 56, "2 eV": 30, "3 eV": 15, "5 eV": 4.8}, "plasmonic_quality_−ε1/ε2_at_633_nm": 1.0, "colour_CIELAB": {"L*": 91, "a*": 0, "b*": 4, "C*": 4}, "sunlight_absorbed_by_an_opaque_piece_percent": 21, "daylight_through_a_10_nm_film_percent": 12, "width_of_hyperbolic_range_eV": 0.0, "absorption_of_a_small_sphere_in_water_um2_per_um3": {"400 to 700 nm": 8.0, "700 to 1350 nm": 1.7}, "mean_interband_ε2_from_800_to_2500_nm": 101}, "ground_state": {"method": "r²SCAN", "program": "dft", "energy_above_hull_meV_per_atom": 65, "magnetic_order": "none"}, "notes_on_the_results": {"notes": ["The free electrons' plasma energy is 5.59 eV (6.7 along a, 4.8 along b and 5.1 along c). The plasmon is given for light polarised along a, where the crystal conducts best. That polarisation's ε₁ first rises through zero at 9.71 eV, but with an ε₂ of 2.2 that is too damped to count as a plasmon. With such a loss a zero counts only if its width is under a fifth of its energy, and this one's width is 3.23 eV. That polarisation has no plasmon up to 24 eV.", "For light polarised along a, the ε₂ of the transitions between bands is already over 1 at 0.3 eV, the lowest energy that is looked at, so no onset is given.", "The absorption of a small sphere of it in water has no strong, clear peak between 0.5 and 5 eV, but rises to 100 μm² per μm³ by 5 eV. The sphere's plasmon needs ε₁ near −3.5 and a small ε₂."]}, "run_times": {"this_property": ["r²SCAN single point with independent-particle optics (6 atoms, 704 k-points, 352-point k-mesh for the optics, 103 bands, k·p interpolation between the k-points): 86 s on 4 vCPUs (AMD EPYC)."]}}